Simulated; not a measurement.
{"formula": "CuTi3V2(PO4)6", "space_group": "P1", "property": "Bader charges", "method": {"name": "r²SCAN+U (U = 1.4 eV on Ti and 1 eV on V), with Bader's analysis of the density", "program": "our DFT code", "known_error": "In our tests on over 100 crystals, our DFT code's and VASP's mean charges of an element differed by 0.01 e in the median, and by about 0.3 e at most, in perchlorates, where our DFT code's match a calculation with all the electrons."}, "notes": ["Sites are numbered by element in the order of the structure's list, and are given only where an element's atoms differ by 0.05 e or more.", "A Bader charge is not an oxidation state: in a salt it's usually smaller, and in an alloy it also counts how the atoms share the space.", "Our own script averages the atoms' charges, and gives any maximum of the density on a bond between two like atoms of a non-metal or metalloid to those atoms.", "The remaining notes are on the crystal's structure and ground state.", "r²SCAN binds monovalent Cu in oxides too weakly against divalent Cu and the metal, by about 0.1 eV for each Cu atom in our test against measurement. So it makes Cu₂O unstable against CuO and Cu, though the real one is stable.", "r²SCAN+U can choose the wrong magnetic order, or give one to a crystal that really has none."], "caution": "The crystal's structure or ground state is in some doubt; see the notes after the results.", "structure": {"cell": {"a": 8.427, "b": 8.448, "c": 8.505, "alpha": 60.87, "beta": 60.56, "gamma": 61.27}, "sites": [["Cu", "1a", 0, 0, 0], ["Ti", "1a", 0.2846, 0.2809, 0.2928], ["Ti", "1a", 0.4946, 0.4939, 0.5066], ["Ti", "1a", 0.7874, 0.7836, 0.7971], ["V", "1a", 0.1416, 0.1354, 0.1496], ["V", "1a", 0.6405, 0.6374, 0.6494], ["P", "1a", 0.0979, 0.6813, 0.4042], ["P", "1a", 0.1887, 0.5961, 0.9054], ["P", "1a", 0.3904, 0.0913, 0.6943], ["P", "1a", 0.6033, 0.8912, 0.1937], ["P", "1a", 0.6849, 0.3911, 0.1067], ["P", "1a", 0.8926, 0.1886, 0.6066], ["O", "1a", 0.0222, 0.646, 0.8412], ["O", "1a", 0.0558, 0.1915, 0.4094], ["O", "1a", 0.101, 0.8711, 0.2487], ["O", "1a", 0.143, 0.5169, 0.3412], ["O", "1a", 0.1664, 0.7445, 0.9666], ["O", "1a", 0.1961, 0.3971, 0.0647], ["O", "1a", 0.228, 0.0888, 0.8858], ["O", "1a", 0.2489, 0.6196, 0.4915], ["O", "1a", 0.3311, 0.1334, 0.5302], ["O", "1a", 0.3852, 0.5661, 0.7409], ["O", "1a", 0.4055, 0.0517, 0.2037], ["O", "1a", 0.4691, 0.2481, 0.6396], ["O", "1a", 0.5251, 0.3227, 0.1474], ["O", "1a", 0.5517, 0.8958, 0.7118], ["O", "1a", 0.5727, 0.7311, 0.3915], ["O", "1a", 0.615, 0.4754, 0.2625], ["O", "1a", 0.6452, 0.8243, 0.0334], ["O", "1a", 0.7005, 0.5513, 0.9096], ["O", "1a", 0.7321, 0.3845, 0.5715], ["O", "1a", 0.7611, 0.9505, 0.1595], ["O", "1a", 0.8262, 0.022, 0.6589], ["O", "1a", 0.876, 0.2381, 0.1091], ["O", "1a", 0.8984, 0.6972, 0.5642], ["O", "1a", 0.9494, 0.1711, 0.7551]], "relaxed_in": "r²SCAN+U (U = 1.4 eV on Ti and 1 eV on V)", "starting_structure": "a calculated one from the Materials Project"}, "values": {"mean_charges_e": {"Cu": 1.38, "Ti": 2.47, "V": 1.66, "P": 3.9, "O": -1.48}, "charges_of_unlike_sites_e": {"O1": -1.43, "O2": -1.49, "O3": -1.52, "O4": -1.44, "O5": -1.52, "O6": -1.5, "O7": -1.49, "O8": -1.44, "O9": -1.45, "O10": -1.5, "O11": -1.5, "O12": -1.45, "O13": -1.44, "O14": -1.51, "O15": -1.5, "O16": -1.44, "O17": -1.43, "O18": -1.5, "O19": -1.5, "O20": -1.49, "O21": -1.43, "O22": -1.52, "O23": -1.5, "O24": -1.52}, "mean_basin_volumes_Å3": {"Cu": 8.7, "Ti": 6.8, "V": 11.6, "P": 2.8, "O": 15.1}}, "ground_state": {"method": "r²SCAN+U", "program": "our DFT code", "energy_above_hull_meV_per_atom": 68, "magnetic_order": "ferrimagnetic", "kind_of_order_is_decided_in_this_method": false}, "notes_on_the_results": {"notes": ["The remaining notes are on the crystal's structure and ground state.", "The crystal's relaxation began in space group R3 with 36 atoms in the primitive cell, and didn't keep that symmetry.", "The magnetic order is undecided, since the lowest states are too close to rank with confidence.", "The crystal has moments on Cu, which has no U, and in our tests on such compounds the gap in r²SCAN+U was typically a third of HSE06's."]}, "run_times": {"this_property": ["Our DFT code, r²SCAN+U single point with Bader charges (36 atoms, 128 k-points, spin-polarised): 3.4 min on 16 vCPUs (AMD EPYC)."]}}